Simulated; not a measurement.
{"formula": "CuSbF5", "space_group": "C2/c", "property": "relaxed structure and formation energy", "method": {"name": "r²SCAN+rVV10", "program": "dft", "known_error": "On layered crystals in our tests, it missed measured formation enthalpies by 0.08 eV per atom and volumes by 1.9% on average; but in 131 F-rich crystals, r²SCAN+rVV10, mostly without a U, made every volume smaller than the measured one, by 6% on average. Its competing phases and elements may have used any of our builds. Put on one zero, their energies agreed within 0.13 meV per atom in nine of ten, but about one magnetic run in fifty ended in another state."}, "notes": ["The values with spin–orbit coupling rest on a further run, with no atom moved and the spins started along c. All the others leave it out.", "The hull is built from a list of measured and predicted phases of these elements, in the same method. Most of those were relaxed by a learned potential and then loosely by DFT, which in a few left the potential's cell as it was.", "In our tests the cohesive energies of 22 transition metals missed by 0.4 eV per atom on average, and a compound carries its elements' errors in proportion.", "A label such as F1 counts that element's sites, in the structure's order.", "The formation energy is relative to fcc Cu, rhombohedral Sb and F₂ molecules.", "Our list of phases has no other structure of this formula, so none was compared.", "Without a U, the gap in r²SCAN+rVV10 of a compound with moments on an open d shell can be several times too narrow.", "r²SCAN+rVV10 can choose the wrong magnetic order, or give one to a crystal that really has none."], "caution": "Some of these results are doubtful; see the notes after them.", "structure": {"cell": {"a": 7.799, "b": 7.094, "c": 7.483, "beta": 107.61}, "sites": [["Cu", "4a", 0, 0, 0], ["Sb", "4e", 0, 0.4872, 0.25], ["F", "4e", 0, 0.0489, 0.25], ["F", "8f", -0.0669, 0.3193, 0.9042], ["F", "8f", 0.2469, -0.0634, 0.5684]], "relaxed_in": "r²SCAN+rVV10", "before_relaxation": {"source": "a calculated one from the Alexandria database", "space_group": "C2/c", "cell": {"a": 8.911, "b": 7.398, "c": 7.44, "beta": 114.94}, "sites": [["Cu", "4a", 0, 0, 0], ["Sb", "4e", 0, 0.4625, 0.25], ["F", "4e", 0, 0.0786, 0.25], ["F", "8f", 0.0035, 0.3328, 0.9338], ["F", "8f", 0.2388, 0.0092, 0.6231]]}}, "values": {"formation_energy_eV_per_atom": -2.186, "energy_above_hull_meV_per_atom": 44, "cohesive_energy_eV_per_atom": 3.81, "band_gap_eV": 1.76, "gap_is_direct": false, "least_direct_gap_eV": 1.87, "density_g_per_cm3": 4.72, "volume_Å3_per_atom": 14.09, "magnetic_order": "antiferromagnetic", "kind_of_order_is_decided_in_this_method": true, "net_moment_μB_per_formula_unit": 0.0, "formation_energy_with_spin_orbit_eV_per_atom": -2.179, "band_gap_with_spin_orbit_eV": 1.74, "dimensions_of_bonding": 3, "is_polar": false, "nearest_neighbours_Å": {"Cu–F": 1.89, "Sb–F": 1.96}, "neighbours": {"Cu": "6 F (2 at 1.89, 2 at 1.90 and 2 at 2.39 Å) [CuF₆ octahedron, uneven bonds, angles 87 to 93°]", "Sb": "6 F (2 at 1.96, 2 at 2.10 and 2 at 2.75 Å) [1 more F at 3.11 Å]", "F1": "2 Cu at 1.90 Å (159° apart)", "F2": "2 Sb at 1.96 and 2.75 Å and 1 Cu at 2.39 Å", "F3": "1 Cu at 1.89 Å and 1 Sb at 2.10 Å (Cu–F–Sb 143°)"}, "shortest_distances_of_other_pairs_Å": {"Cu–Cu": 3.74, "Sb–Sb": 3.75, "Cu–Sb": 3.78}, "lowest_mixture_of_other_formulas": [{"formula": "SbF3", "space_group": "Ama2", "share_of_atoms": 0.571, "formation_energy_eV_per_atom": -2.51, "structure_is_from": "the Materials Project"}, {"formula": "CuF2", "space_group": "P2_1/c", "share_of_atoms": 0.429, "formation_energy_eV_per_atom": -1.855, "structure_is_from": "the Materials Project"}], "energy_above_that_mixture_meV_per_atom": 44}, "notes_on_the_results": {"notes": ["DFT reaches this structure both by itself and after a learned potential has taken the relaxation's first steps. No distortion of lower symmetry was looked for, except any that an order of spins or orbitals brings, so the crystal may be unstable against one.", "The crystal's relaxation moved far from the starting structure.", "Through its 6 F, Cu shares corners with 2 Cu (Cu–F–Cu 159°) and 6 Sb. Through its 6 F, Sb shares edges with 2 Sb, and corners with 6 Cu.", "The band gap is indirect, from the zone-boundary point k = (1, 0, 0) to the zone-boundary point k = (0, 0, 0.5). The least direct gap lies at a point near k = (0.84, 0.07, 0.22). Here k is in the reciprocal axes of the conventional cell."]}, "run_times": {"relaxation_and_ground_state": ["The learned potential PET-MAD, first guess at the structure, which DFT may not use (14 atoms): 17 s on 4 vCPUs (Intel Xeon).", "r²SCAN+rVV10 single point, 6 runs (14 atoms): from 8 s (48 k-points, light settings) to 15 s (45 k-points, spin-polarised) on 4 vCPUs (AMD EPYC), summing to 75 s.", "r²SCAN+rVV10 single point, 16 runs (spin-polarised, light settings): from 7 s (28 atoms, 24 k-points) to 32 s (28 atoms, 72 k-points) on 16 vCPUs (AMD EPYC), summing to 3.2 min.", "r²SCAN+rVV10 relaxation, 6 runs (14 atoms, spin-polarised): from 8 s (48 k-points, 2 steps) to 26 s (192 k-points, 2 steps) on 16 vCPUs (AMD EPYC), summing to 1.7 min.", "r²SCAN+rVV10 single point with band energies, 3 runs (14 atoms, spin-polarised): from 7 s (36 k-points, bands at 18 k-points) to 27 s (192 k-points, bands at 190 k-points) on 16 vCPUs (AMD EPYC), summing to 53 s.", "r²SCAN+rVV10+SOC single point with band energies (14 atoms, 36 k-points, bands at 18 k-points): 19 s on 16 vCPUs (AMD EPYC).", "Together these used 1.7 vCPU-hours."]}}